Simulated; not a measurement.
{"formula": "La5Y4Mg", "space_group": "P4/mmm", "property": "plasma frequency and Fermi velocity", "method": {"name": "r²SCAN", "program": "The DFT code and BoltzTraP2 26.3.1", "known_error": "In our tests on 28 metals, its plasma frequencies missed the measured ones by 13% in the median and were mostly too high, most of all in the magnets Fe and FeSn, at 1.7 and 2.6 times the measured."}, "notes": ["BoltzTraP2 interpolated the bands from 429 irreducible k-points. The sums over the Fermi surface are at 300 K, without spin–orbit coupling. The plasma frequency is Drude's, unscreened. All electrons are taken to have one mean free path λ, which isn't calculated. Correlations that make electrons heavier are left out.", "These are the figures of the magnetic order that is given, and can change much with that order.", "The remaining notes are on the crystal's structure and ground state.", "r²SCAN can give a metal moments that are too large, or that the real one lacks, and can choose the wrong order."], "values": {"plasma_frequency_eV": 2.91, "rms_fermi_velocity_1e5_m_per_s": 3.49, "resistivity_times_mean_free_path_1e-16_ohm_m2": 21.5, "lowest_plasma_frequency_eV": 0.92, "highest_plasma_frequency_eV": 3.51, "resistivity_times_mean_free_path_along_best_axis_1e-16_ohm_m2": 14.9, "resistivity_times_mean_free_path_along_worst_axis_1e-16_ohm_m2": 196}, "structure": {"cell": {"a": 3.813, "c": 24.135}, "sites": [["La", "1a", 0, 0, 0], ["La", "2g", 0, 0, 0.2047], ["La", "2g", 0, 0, 0.4105], ["Y", "2h", 0.5, 0.5, 0.1023], ["Y", "2h", 0.5, 0.5, 0.3065], ["Mg", "1d", 0.5, 0.5, 0.5]], "relaxed_in": "r²SCAN", "starting_structure": "a calculated one from the Alexandria database"}, "ground_state": {"method": "r²SCAN", "program": "dft", "energy_above_hull_meV_per_atom": 27, "magnetic_order": "antiferromagnetic"}, "notes_on_the_results": {"notes": ["The plasma frequency is 3.51 eV in the ab plane and 0.92 along c, with a root mean square of 2.91. On their own k-mesh, these sums have 0.94 states per eV and atom at the Fermi level.", "The resistivity times λ is 14.9 × 10⁻¹⁶ Ω m² in the ab plane and 196 along c, with a harmonic mean of 21.5."]}, "run_times": {"this_property": ["r²SCAN single point with band energies, 7 runs (10 atoms, 400 k-points, spin-polarised): from 57 s (bands at 36 k-points) to 4.5 min (bands at 320 k-points) on 16 vCPUs, summing to 16 min.", "BoltzTraP2, band interpolation and Boltzmann transport, 4 runs (10 atoms): from 5 s (24 bands, 36 irreducible k-points) to 7 s (26 bands, 429 irreducible k-points) on 4 vCPUs (AMD EPYC), summing to 23 s.", "Together these used 4.4 vCPU-hours."]}}